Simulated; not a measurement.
{"formula": "CeMgPdGe2", "space_group": "I-4m2", "property": "band gap", "method": {"name": "HSE06, without phonons or spin–orbit coupling", "program": "dft", "known_error": "In our tests HSE06 closed several narrow gaps, of up to 0.3 eV, and an optical one of 0.75 eV. A zero can also be false where the real crystal has a lower symmetry."}, "notes": ["The remaining notes are on the crystal's structure and ground state.", "r²SCAN leaves the 4f electron of trivalent Ce at the Fermi level, which can make an insulator a metal. A partly filled 4f shell has several states in r²SCAN, and a calculation can end in one that is up to 0.1 eV per atom above the lowest.", "r²SCAN can give a metal moments that are too large, or that the real one lacks, and can choose the wrong order."], "caution": "The crystal's structure or ground state is in some doubt; see the notes after the results.", "structure": {"cell": {"a": 4.2, "c": 11.203}, "sites": [["Ce", "2a", 0, 0, 0], ["Mg", "2c", 0, 0.5, 0.25], ["Pd", "2d", 0, 0.5, 0.75], ["Ge", "4e", 0, 0, 0.3897]], "relaxed_in": "r²SCAN", "starting_structure": "a calculated one from the Alexandria database"}, "values": {"band_gap_eV": 0.0}, "ground_state": {"method": "r²SCAN", "program": "dft", "energy_above_hull_meV_per_atom": 0, "band_gap_eV": 0.0, "magnetic_order": "antiferromagnetic", "kind_of_order_is_decided_in_this_method": false}, "notes_on_the_results": {"notes": ["The remaining notes are on the crystal's structure and ground state.", "The magnetic order is undecided, since the lowest states are too close to rank with confidence."]}, "run_times": {"this_property": ["HSE06 single point with band energies, 2 runs (10 atoms, 100 k-points, bands at 11 k-points, spin-polarised): 15 to 39 min each on 16 vCPUs (Intel Xeon).", "PBEsol+U single point, with its SCF unconverged (10 atoms, 16 k-points, spin-polarised): 64 s on 4 vCPUs (Intel Xeon).", "PBEsol+U single point, 2 runs (10 atoms, 16 k-points, spin-polarised): 21 s to 5.4 min each on 4 vCPUs (Intel Xeon).", "PBEsol+U search for the lowest filling of the orbitals (10 atoms, 16 k-points, spin-polarised, light settings): 57 s on 4 vCPUs (Intel Xeon).", "Together these used 15 vCPU-hours."]}}